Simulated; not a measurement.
{"material": "AlN with Ca on 16.7% of the cation sites and Ti on 16.7% of the cation sites, stress-free", "series": ["AlN with 8 X on cation sites and 8 Ti on cation sites, in a cell of 48 formula units, stress-free: the element X changes", "AlN with n Ca on cation sites and n Ti on cation sites, in a cell of 48 formula units, stress-free: the number n changes", "AlN with 8 Ca on cation sites and 8 X on cation sites, in a cell of 48 formula units, stress-free: the element X changes"], "method": "Plane-wave PAW DFT in our DFT code, with static nuclei, in a neutral periodic cell of 48 formula units, Al32Ca8Ti8N48. Structures were searched with the learned potential PET-MAD, which also proposed the steps, and relaxed on r²SCAN+rVV10's forces at the k-point (¼, ¼, ¼). Values in r²SCAN, PBEsol and LDA are each relaxed again in that functional, on its own lattice, and HSE06's are single points on the r²SCAN+rVV10 structures. Energies, gaps and charges are taken on four k-points that include Γ, after a search for lower electronic states, which also tries spin in the main method, and in the others if the gap is narrow. A gap is between the last filled and the first empty level there, a defect's included. The smooth cutoff is centred at 570 eV, or 510 eV in HSE06. The cell's size and c/a are free, and it keeps its hexagonal or cubic shape. The cations are in one fixed quasi-random arrangement. Coordinations are Hoppe's effective ones, with their weighted bond lengths. The layered structure is the wurtzite's own cell, relaxed with each column's mean buckling held at zero, so it needn't be a minimum. Rock salt and zinc blende have a quasi-random arrangement of their own. Two cells' levels are lined up by the mean electrostatic potential at their N atoms. There is no vibrational, surface or interface energy.", "known_errors": ["The checks against measurements give mean differences, for r²SCAN+rVV10 unless another method is named. Our marks were set beforehand. A value's is in brackets, and changes between compositions or stresses have to be within 50% of their size, with 80% going the right way.", "The lattice constant a, against AlScN and GaScN films: 0.8% off on 13 values (mark 1%); the changes are 31% off; 9 of 9 go the right way. This met our marks.", "The ratio c/a, against AlScN, AlBN, GaScN and ZnMgO films: 0.9% off on 20 values (mark 1.5%); the changes are 33% off; 12 of 12 go the right way. This met our marks.", "The HSE06 gap, against AlScN, AlBN, AlYN and ZnMgO films: 12% off on 13 values (mark 10%); the changes are 39% off; 7 of 8 go the right way. This missed our marks.", "The dopant's share past which rock salt is lower than wurtzite, against where it first appears in films: 33% off on 4 values (mark 25%). This missed our marks. It's 49% against 35 to 40% in AlScN, 37% against 58% in ZnMgO, and 19% against 30% in AlCrN.", "Other dopants weren't checked, nor the effects of vacancies or strain.", "VASP's r²SCAN+rVV10 differs by 1% on 7 energies (of 339 meV per formula unit on average).", "In undoped crystals, on 33 energies (of 350 meV per formula unit on average), the differences from the RPA are 3% for r²SCAN+rVV10, 5% for r²SCAN, 9% for PBEsol, 6% for LDA and 4% for HSE06.", "A doped cell's stress-free phases are searched twice, the second time harder. So a lower form may remain.", "Another quasi-random arrangement of the dopants changed 36 energies between phases by 5% on average, and 27 meV per formula unit at most."], "energy_over_the_wurtzite_phase_meV_per_formula_unit": {"layered hexagonal (held flat)": {"r²SCAN+rVV10": 167.5, "r²SCAN": 179.4, "PBEsol": 126.2, "LDA": 115.3, "HSE06": 172.6, "methods_agree_on_the_sign": "yes"}, "rock salt": {"r²SCAN+rVV10": 239.5, "r²SCAN": 284.4, "PBEsol": 155.0, "LDA": 130.9, "HSE06": 258.6, "methods_agree_on_the_sign": "yes"}, "zinc blende": {"r²SCAN+rVV10": 77.8, "r²SCAN": 77.5, "PBEsol": 72.6, "LDA": 75.0, "HSE06": 80.6, "methods_agree_on_the_sign": "yes"}}, "lowest_of_these": {"r²SCAN+rVV10": "wurtzite", "r²SCAN": "wurtzite", "PBEsol": "wurtzite", "LDA": "wurtzite", "HSE06": "wurtzite"}, "changes": {"from": "AlN, stress-free", "the layered hexagonal (held flat) phase's energy over the wurtzite phase's, in meV per formula unit": {"r²SCAN+rVV10": -49.9, "r²SCAN": -48.0, "PBEsol": -58.5, "LDA": -65.9, "HSE06": -43.3, "methods_agree_on_the_sign": "yes"}, "the rock salt phase's energy over the wurtzite phase's, in meV per formula unit": {"r²SCAN+rVV10": -61.4, "r²SCAN": -57.8, "PBEsol": -53.7, "LDA": -63.1, "HSE06": -31.8, "methods_agree_on_the_sign": "yes"}, "the zinc blende phase's energy over the wurtzite phase's, in meV per formula unit": {"r²SCAN+rVV10": 29.9, "r²SCAN": 29.2, "PBEsol": 28.1, "LDA": 29.9, "HSE06": 28.3, "methods_agree_on_the_sign": "yes"}, "the wurtzite phase's gap, in eV": {"r²SCAN+rVV10": -3.28, "r²SCAN": -3.28, "PBEsol": -2.75, "LDA": -3.08, "HSE06": -3.15, "methods_agree_on_the_sign": "yes"}, "the wurtzite phase's last filled and first empty levels, in eV": {"HSE06": [1.13, -2.01]}}, "phases": {"wurtzite": {"search": "PET-MAD relaxed 51 starts, of which 50 kept this phase, and r²SCAN+rVV10 refined 2.", "r²SCAN+rVV10": {"a_A": 3.25, "c_A": 5.098, "c_over_a": 1.569, "mean_u": 0.3878, "least_and_most_buckling_of_a_column_A": [0.17, 0.73], "volume_per_cation_site_A3": 23.31, "by_element": {"Al": {"coordination": 3.9, "bond_A": 1.903, "bader_charge_e": 2.49}, "Ca": {"coordination": 4.0, "bond_A": 2.273, "bader_charge_e": 1.43}, "Ti": {"coordination": 3.8, "bond_A": 1.924, "bader_charge_e": 2.02}, "N": {"coordination": 3.5, "bond_A": 1.918, "bader_charge_e": -2.23}}}, "r²SCAN": {"a_A": 3.254, "c_A": 5.11}, "PBEsol": {"a_A": 3.255, "c_A": 5.09}, "LDA": {"a_A": 3.229, "c_A": 5.041}, "gap_eV": {"r²SCAN+rVV10": 1.61, "r²SCAN": 1.62, "PBEsol": 1.36, "LDA": 1.34, "HSE06": 2.48}}, "layered hexagonal (held flat)": {"r²SCAN+rVV10": {"a_A": 3.43, "c_A": 4.313, "c_over_a": 1.258, "mean_u": 0.5, "least_and_most_buckling_of_a_column_A": [0.0, 0.0], "volume_per_cation_site_A3": 21.97, "by_element": {"Al": {"coordination": 4.4, "bond_A": 1.966, "bader_charge_e": 2.5}, "Ca": {"coordination": 4.9, "bond_A": 2.242, "bader_charge_e": 1.4}, "Ti": {"coordination": 4.5, "bond_A": 1.987, "bader_charge_e": 2.05}, "N": {"coordination": 4.2, "bond_A": 1.989, "bader_charge_e": -2.24}}}, "r²SCAN": {"a_A": 3.434, "c_A": 4.322}, "PBEsol": {"a_A": 3.437, "c_A": 4.299}, "LDA": {"a_A": 3.41, "c_A": 4.255}, "gap_eV": {"r²SCAN+rVV10": 0.7, "r²SCAN": 0.71, "PBEsol": 0.45, "LDA": 0.41, "HSE06": 1.52}, "last_filled_and_first_empty_levels'_shifts_from_the_wurtzite_phase_eV": {"HSE06": [0.45, -0.52]}}, "rock salt": {"search": "PET-MAD relaxed 51 starts, of which 51 kept this phase, and r²SCAN+rVV10 refined 2.", "r²SCAN+rVV10": {"a_A": 4.234, "volume_per_cation_site_A3": 18.97, "by_element": {"Al": {"coordination": 5.6, "bond_A": 2.056, "bader_charge_e": 2.52}, "Ti": {"coordination": 5.2, "bond_A": 2.05, "bader_charge_e": 2.06}, "Ca": {"coordination": 5.8, "bond_A": 2.262, "bader_charge_e": 1.38}, "N": {"coordination": 5.3, "bond_A": 2.074, "bader_charge_e": -2.25}}}, "r²SCAN": {"a_A": 4.242}, "PBEsol": {"a_A": 4.231}, "LDA": {"a_A": 4.194}, "gap_eV": {"r²SCAN+rVV10": 1.34, "r²SCAN": 1.39, "PBEsol": 1.03, "LDA": 0.98, "HSE06": 2.15}, "last_filled_and_first_empty_levels'_shifts_from_the_wurtzite_phase_eV": {"HSE06": [0.13, -0.2]}}, "zinc blende": {"search": "PET-MAD relaxed 51 starts, of which 51 kept this phase, and r²SCAN+rVV10 refined 2.", "r²SCAN+rVV10": {"a_A": 4.54, "volume_per_cation_site_A3": 23.4, "by_element": {"Al": {"coordination": 3.9, "bond_A": 1.906, "bader_charge_e": 2.48}, "Ti": {"coordination": 3.9, "bond_A": 1.928, "bader_charge_e": 2.01}, "Ca": {"coordination": 4.0, "bond_A": 2.261, "bader_charge_e": 1.43}, "N": {"coordination": 3.5, "bond_A": 1.922, "bader_charge_e": -2.23}}}, "r²SCAN": {"a_A": 4.548}, "PBEsol": {"a_A": 4.543}, "LDA": {"a_A": 4.505}, "gap_eV": {"r²SCAN+rVV10": 1.76, "r²SCAN": 1.77, "PBEsol": 1.5, "LDA": 1.47, "HSE06": 2.58}, "last_filled_and_first_empty_levels'_shifts_from_the_wurtzite_phase_eV": {"HSE06": [-0.16, -0.07]}}}, "r²SCAN+rVV10_structure_of_the_wurtzite_phase": {"cell_A": [[9.75, 0.0, 0.0], [0.0, 11.258, 0.0], [0.0, 0.0, 10.195]], "fractional_positions": {"Al": "0.9970 0.0059 0.9997; 0.1688 0.2442 0.0033; 0.0024 0.1572 0.2495; 0.9940 0.0046 0.5027; 0.1596 0.2570 0.5043; 0.9976 0.1711 0.7492; 0.1585 0.4176 0.7425; 0.9851 0.6705 0.2606; 0.1584 0.9209 0.2540; 0.9937 0.4993 0.5106; 0.9918 0.6662 0.7408; 0.1535 0.9136 0.7490; 0.3304 0.1620 0.2583; 0.5062 0.4117 0.2586; 0.5066 0.2522 0.4960; 0.3338 0.4993 0.0179; 0.5065 0.7349 0.0023; 0.5108 0.9208 0.2626; 0.5157 0.7511 0.4975; 0.5146 0.9015 0.7458; 0.8383 0.2505 0.9936; 0.6699 0.1619 0.2581; 0.6723 0.0006 0.5036; 0.8356 0.2454 0.5014; 0.6721 0.1710 0.7408; 0.8362 0.4147 0.7446; 0.6639 0.4930 0.0024; 0.8308 0.9225 0.2629; 0.6754 0.4989 0.5009; 0.8299 0.7558 0.5090; 0.6741 0.6631 0.7452; 0.8395 0.9271 0.7451", "Ca": "0.1623 0.4074 0.2427; 0.3390 0.9876 0.9891; 0.3350 0.9957 0.4931; 0.3337 0.1589 0.7353; 0.5070 0.4202 0.7501; 0.3350 0.6938 0.7584; 0.6636 0.0091 0.9889; 0.8229 0.7596 0.9829", "Ti": "0.9972 0.4986 0.9907; 0.1559 0.7462 0.0127; 0.1525 0.7505 0.4926; 0.5024 0.2568 0.0103; 0.3382 0.6711 0.2403; 0.3276 0.5001 0.4992; 0.8323 0.4119 0.2473; 0.6723 0.6660 0.2536", "N": "0.9943 0.9965 0.1913; 0.1652 0.2179 0.1840; 0.9991 0.1673 0.4377; 0.1560 0.4248 0.4599; 0.0052 0.0100 0.6865; 0.1405 0.2635 0.6870; 0.0043 0.1717 0.9399; 0.1697 0.4163 0.9577; 0.9722 0.5168 0.1800; 0.1512 0.7491 0.2066; 0.9847 0.6595 0.4460; 0.1322 0.9056 0.4348; 0.9965 0.5018 0.6983; 0.1315 0.7596 0.6723; 0.0177 0.6529 0.9270; 0.1385 0.8966 0.9411; 0.3353 0.9915 0.2300; 0.5044 0.2471 0.2074; 0.3288 0.1981 0.4412; 0.5107 0.4214 0.4456; 0.3327 0.9549 0.7195; 0.5242 0.2413 0.6707; 0.3414 0.1896 0.9565; 0.4937 0.4211 0.9788; 0.3570 0.5092 0.2075; 0.5105 0.7528 0.1963; 0.3377 0.6751 0.4376; 0.5320 0.9040 0.4405; 0.3087 0.5020 0.6770; 0.5341 0.7482 0.6728; 0.3272 0.6651 0.9947; 0.5158 0.8749 0.9250; 0.6704 0.0024 0.2128; 0.8370 0.2471 0.1872; 0.6745 0.1671 0.4411; 0.8381 0.4124 0.4368; 0.6716 0.0035 0.6929; 0.8375 0.2521 0.6884; 0.6688 0.2022 0.9280; 0.8311 0.4160 0.9394; 0.6684 0.4941 0.1954; 0.8285 0.7566 0.2149; 0.6753 0.6616 0.4386; 0.8360 0.9185 0.4518; 0.7006 0.5105 0.6776; 0.8345 0.7551 0.6994; 0.6426 0.6390 0.9305; 0.8545 0.9404 0.9205"}}, "run_times": ["one phase's search with PET-MAD, and its r²SCAN+rVV10 relaxations in our DFT code, 6 runs (96 atoms): 84 to 298 s each on 8 vCPUs (AMD EPYC).", "one route's r²SCAN+rVV10 relaxations and elastic bands in our DFT code, with starts and steps from PET-MAD (96 atoms): 569 s on 8 vCPUs (AMD EPYC).", "r²SCAN+rVV10 single points in our DFT code, with a search for lower electronic states and Bader charges (96 atoms): 403 s on 16 vCPUs (AMD EPYC).", "the phases, bands and saddle relaxed again in r²SCAN, in our DFT code, with steps from PET-MAD (96 atoms): 341 s on 8 vCPUs (AMD EPYC).", "r²SCAN single points in our DFT code, with a search for lower electronic states (96 atoms): 576 s on 16 vCPUs (Intel Xeon).", "the phases, bands and saddle relaxed again in PBEsol, in our DFT code, with steps from PET-MAD (96 atoms): 577 s on 8 vCPUs (Intel Xeon).", "PBEsol single points in our DFT code, with a search for lower electronic states (96 atoms): 1,721 s on 16 vCPUs (Intel Xeon).", "the phases, bands and saddle relaxed again in LDA, in our DFT code, with steps from PET-MAD (96 atoms): 367 s on 8 vCPUs (AMD EPYC).", "LDA single points in our DFT code, with a search for lower electronic states (96 atoms): 250 s on 16 vCPUs (Intel Xeon).", "HSE06 single points in our DFT code, with a search for lower electronic states (96 atoms): 2,225 s on 16 vCPUs (AMD EPYC)."]}